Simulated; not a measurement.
{"formula": "RbHg2F5", "space_group": "Cmcm", "property": "relaxed structure and formation energy", "method": {"name": "r²SCAN", "program": "our DFT code", "known_error": "On oxides and halides in our tests, it missed measured formation enthalpies by 0.07 eV per atom and volumes by 1% on average. Its competing phases and elements may have used any of our builds. Put on one zero, their energies agreed within 0.13 meV per atom in nine of ten, but about one magnetic run in fifty ended in another state."}, "notes": ["A learned potential took the relaxation's first steps, and DFT finished it. No distortion of lower symmetry was looked for, except any that an order of spins or orbitals brings, so the crystal may be unstable against one.", "The values with spin–orbit coupling rest on a further run, with no atom moved. All the others leave it out. In our tests on six compounds, our DFT code and VASP differed by 0.01 eV per atom on average in the coupling's effect on the formation energy.", "The hull is built from a list of measured and predicted phases of these elements, in the same method. Most of those were relaxed by a learned potential and then loosely by DFT, which in a few left the potential's cell as it was.", "A label such as F1 counts that element's sites, in the structure's order.", "The formation energy is relative to bcc Rb, solid Hg and F₂ molecules.", "Our list of phases has no other structure of this formula, so none was compared.", "The gap of a halide in r²SCAN is typically 25 to 35% too narrow, by our tests.", "With spin–orbit coupling a gap in r²SCAN is usually too narrow, so it needn't be nearer the real one than the gap without."], "values": {"formation_energy_eV_per_atom": -1.927, "energy_above_hull_meV_per_atom": 37, "cohesive_energy_eV_per_atom": 2.69, "band_gap_eV": 1.83, "gap_is_direct": false, "least_direct_gap_eV": 1.95, "density_g_per_cm3": 6.3, "volume_Å3_per_atom": 19.18, "magnetic_order": "none", "formation_energy_with_spin_orbit_eV_per_atom": -1.913, "band_gap_with_spin_orbit_eV": 1.72, "least_direct_gap_with_spin_orbit_eV": 1.84, "dimensions_of_bonding": 3, "is_polar": false, "nearest_neighbours_Å": {"Hg–F": 2.25, "Rb–F": 2.77}, "neighbours": {"Rb": "7 F (5 at 2.77 and 2 at 3.02 Å)", "Hg": "6 F at 2.25 to 2.40 Å", "F1": "2 Hg at 2.25 Å (151° apart) and 1 Rb at 2.77 Å", "F2": "3 Hg (1 at 2.31 and 2 at 2.40 Å) and 1 Rb at 3.02 Å", "F3": "2 Hg at 2.26 and 2.28 Å (105° apart) and 2 Rb at 2.77 Å"}, "shortest_distances_of_other_pairs_Å": {"Hg–Hg": 3.59, "Rb–Hg": 3.99}, "lowest_mixture_of_other_formulas": [{"formula": "RbHgF3", "space_group": "Pnma", "share_of_atoms": 0.625, "formation_energy_eV_per_atom": -2.174, "structure_is_by_analogy": true}, {"formula": "HgF2", "space_group": "Fm-3m", "share_of_atoms": 0.375, "formation_energy_eV_per_atom": -1.614, "structure_is_from": "the Materials Project"}], "energy_above_that_mixture_meV_per_atom": 37}, "structure": {"cell": {"a": 4.558, "b": 12.034, "c": 11.187}, "sites": [["Rb", "4c", 0, 0.0819, 0.25], ["Hg", "8f", 0, 0.3598, 0.055], ["F", "4c", 0, 0.3123, 0.25], ["F", "8f", 0, 0.1748, 0.5007], ["F", "8f", 0, 0.4599, 0.6164]], "relaxed_in": "r²SCAN", "before_relaxation": {"source": "a calculated one from the Alexandria database", "space_group": "Cmcm", "cell": {"a": 4.645, "b": 12.225, "c": 11.398}, "sites": [["Rb", "4c", 0, 0.0819, 0.25], ["Hg", "8f", 0, 0.3598, 0.0556], ["F", "4c", 0, 0.31, 0.25], ["F", "8f", 0, 0.176, 0.5044], ["F", "8f", 0, 0.46, 0.6164]]}}, "notes_on_the_results": {"notes": ["Through its 6 F, Hg shares edges with 3 Hg, and corners with 3 Hg (Hg–F–Hg 144 to 151°). That count leaves out Rb.", "The RbHgF₃ in the mixture lies 11 meV per atom below a measured form, which is in space group Pm-3m (COD 1527534).", "The relaxed crystal is itself among the listed phases, one from Alexandria.", "No moments survive from a start with parallel spins.", "The band gap is indirect, from a point near k = (0.38, 1, 0) to Γ. The least direct gap lies at Γ. Here k is in the reciprocal axes of the conventional cell."]}, "run_times": {"relaxation_and_ground_state": ["The learned potential PET-MAD, first guess at the structure, which DFT may not use (16 atoms): 16 s on 4 vCPUs (AMD EPYC).", "Our DFT code, r²SCAN single point, 3 runs (16 atoms): from 14 s (24 k-points) to 29 s (144 k-points) on 4 vCPUs (Intel Xeon), summing to 67 s.", "Our DFT code, r²SCAN relaxation (16 atoms, 30 k-points, 5 steps): 27 s on 4 vCPUs (Intel Xeon).", "Our DFT code, r²SCAN single point with band energies (16 atoms, 30 k-points, bands at 57 k-points): 9 s on 16 vCPUs (Intel Xeon).", "Our DFT code, r²SCAN single point with band energies, 2 runs (16 atoms, 30 k-points): 13 s (bands at 6 k-points) and 23 s (bands at 27 k-points) on 4 vCPUs (Intel Xeon).", "Our DFT code, r²SCAN+SOC single point with band energies, 2 runs (16 atoms, 24 k-points): 6 s (bands at 11 k-points) and 8 s (with a search for the band edges over many further k-points) on 16 vCPUs (AMD EPYC).", "Together these used 16 vCPU-minutes."]}}